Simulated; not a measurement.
{"formula": "C12H9ClFNO3", "space_group": "P-1", "property": "orbital make-up of the electronic states", "method": {"name": "r²SCAN+rVV10, with Löwdin's projections of the states", "program": "our DFT code", "known_error": "In our tests on 61 crystals, our DFT code and VASP agreed within 0.05 eV on a centre and 1 point on a share nine times in ten, but another choice of orbitals often changes a share by 10 to 60% of itself, and typically moves a centre by 0.1 eV, or by 0.3 for an early metal's d and 0.7 for a metal's p."}, "notes": ["Our DFT code projects the states on free atoms' orbitals, made orthogonal by Löwdin's method, and our own script averages over energy, so counts and shares are approximate.", "A shell's centre is the mean energy of the middle 80% of its filled states, over all its element's atoms, and its marks are the means around their 10% and 90% points. Its count includes its share of the bonds, so a formally empty shell has one too.", "Energies are from the valence-band top, and states are counted down to −12 eV. A shell may have gaps between its marks, so its centre is a mean and needn't be a level. Weight in a distant band can pull a mark far out, and the centre too.", "The shares of the highest filled and the lowest empty state are means over any states that are degenerate with them. Those within 0.3 eV can differ, since a flatter band nearby can outweigh that state.", "The rest of the states lies in shells that aren't named, such as most elements' outer s, or in no orbital, as between the atoms.", "The remaining notes are on the crystal's structure and ground state.", "In a crystal of molecules, the gap in r²SCAN+rVV10 was typically 35 to 45% narrower than by G₀W₀ in our tests."], "caution": "Some of these results are doubtful; see the notes after them.", "values": {"filled_shells": {"C 2p": {"electrons_per_atom": 2.6, "centre_eV": -5.37, "lower_mark_eV": -10.0, "upper_mark_eV": -1.4}, "H 1s": {"electrons_per_atom": 0.7, "centre_eV": -5.7, "lower_mark_eV": -10.5, "upper_mark_eV": -3.1}, "O 2p": {"electrons_per_atom": 4.7, "centre_eV": -3.42, "lower_mark_eV": -7.9, "upper_mark_eV": -0.7}, "N 2p": {"electrons_per_atom": 3.3, "centre_eV": -6.43, "lower_mark_eV": -11.6, "upper_mark_eV": -1.3}, "Cl 3p": {"electrons_per_atom": 5.0, "centre_eV": -3.25, "lower_mark_eV": -6.7, "upper_mark_eV": -1.4}, "F 2p": {"electrons_per_atom": 5.3, "centre_eV": -6.09, "lower_mark_eV": -9.4, "upper_mark_eV": -3.3}}, "shares_within_0.3_eV_of_the_valence_band_top_percent": {"C 2p": 56, "O 2p": 21, "N 2p": 16, "F 2p": 4, "H 1s": 1, "Cl 3p": 1, "the rest": 1}, "shares_within_0.3_eV_of_the_conduction_band_bottom_percent": {"C 2p": 77, "O 2p": 9, "N 2p": 7, "Cl 3p": 2, "H 1s": 1, "the rest": 4}, "shares_of_the_highest_filled_state_percent": {"C 2p": 61, "O 2p": 17, "N 2p": 15, "F 2p": 5, "H 1s": 1, "Cl 3p": 1, "the rest": 1}, "shares_of_the_lowest_empty_state_percent": {"C 2p": 78, "N 2p": 8, "O 2p": 7, "Cl 3p": 2, "H 1s": 1, "the rest": 5}}, "structure": {"cell": {"a": 6.921, "b": 8.728, "c": 9.313, "alpha": 70.31, "beta": 77.01, "gamma": 82.69}, "sites": [["C", "2i", 0.1298, 0.1492, 0.315], ["C", "2i", 0.1572, 0.2082, 0.0369], ["C", "2i", 0.1743, 0.2303, 0.7636], ["C", "2i", 0.1956, 0.3019, 0.8823], ["C", "2i", 0.2168, 0.4211, 0.1223], ["C", "2i", 0.2457, 0.4676, 0.8394], ["C", "2i", 0.226, 0.4795, 0.2432], ["C", "2i", 0.2556, 0.5248, 0.9669], ["C", "2i", 0.2783, 0.6372, 0.2081], ["C", "2i", 0.3046, 0.6853, 0.9343], ["C", "2i", 0.3189, 0.0886, 0.3792], ["C", "2i", 0.3186, 0.7391, 0.0535], ["H", "2i", 0.025, 0.2125, 0.3858], ["H", "2i", 0.0553, 0.0482, 0.3112], ["H", "2i", 0.1123, 0.0846, 0.0701], ["H", "2i", 0.1953, 0.4047, 0.3638], ["H", "2i", 0.2468, 0.4382, 0.6215], ["H", "2i", 0.2811, 0.0011, 0.4956], ["H", "2i", 0.3317, 0.7653, 0.8152], ["H", "2i", 0.3921, 0.1865, 0.3903], ["H", "2i", 0.4227, 0.0276, 0.306], ["O", "2i", 0.1256, 0.0916, 0.7942], ["O", "2i", 0.2101, 0.3302, 0.618], ["O", "2i", 0.2783, 0.5607, 0.7009], ["N", "2i", 0.1679, 0.2619, 0.1534], ["Cl", "2i", 0.2979, 0.7094, 0.3534], ["F", "2i", 0.3736, 0.8894, 0.0239]], "relaxed_in": "r²SCAN+rVV10", "starting_structure": "a measured one from the Crystallography Open Database"}, "ground_state": {"method": "r²SCAN+rVV10", "program": "our DFT code", "energy_above_hull_meV_per_atom": 247, "magnetic_order": "none"}, "notes_on_the_results": {"notes": ["What a shell has below the lowest energy that is counted, as in the 2s bands of N, O and F, is left out, so its count can be short. That limit may run through a band here, so the marks and centres of H 1s and N 2p may depend on it.", "The remaining notes are on the crystal's structure and ground state.", "Its volume ends 8% smaller than in the measured structure from which it began. The calculation leaves out thermal and zero-point expansion."]}, "run_times": {"this_property": ["Our DFT code, r²SCAN+rVV10 single point with density of states (54 atoms, 36 k-points, 441-point k-mesh for the density of states): 2.8 min on 16 vCPUs (Intel Xeon)."]}}